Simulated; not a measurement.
{"formula": "Ba2In2O5", "space_group": "Pmm2", "property": "electronic permittivity and Born charges", "method": {"name": "HSE06 perturbation theory, with the ions held, on the structure from r²SCAN", "program": "dft", "known_error": "In our tests of HSE06 on 19 crystals without moments, the electronic permittivity was typically 2% from the measured one, and at worst 35% too low."}, "notes": ["The indices and the reflectance, at normal incidence, hold well below the gap and above the vibrations, and the polarisability is by Clausius and Mossotti's relation. A single permittivity is a mean over directions, and the single index and the reflectance follow from the mean electronic permittivity. The principal indices are listed lowest first, and the birefringence is their spread.", "Tensors have x along a and y in the plane of a and b, and a Born tensor is that of the atom at its site's listed position, with a row for each direction of the field. An element's sites are numbered in the structure's order.", "The structure's stability wasn't tested in HSE06.", "The remaining notes are on the crystal's structure and ground state.", "The gap of an oxide of Zn, Cd, In or tetravalent Sn in r²SCAN is often half the real one."], "caution": "Some of these results are doubtful; see the notes after them.", "values": {"electronic_permittivity": 4.06, "refractive_index": 2.01, "principal_refractive_indices": [1.945, 2.032, 2.064], "birefringence": 0.119, "reflectance_below_the_gap": 0.113, "electronic_polarisability_Å3_per_formula_unit": 18.2, "electronic_permittivity_tensor": [[4.13, 0, 0], [0, 4.26, 0], [0, 0, 3.78]], "born_charges_e": [{"site": "Ba", "mean": 2.64, "tensor": [[2.49, 0, 0], [0, 2.73, -0.09], [0, -0.2, 2.7]]}, {"site": "In1", "mean": 3.54, "tensor": [[3.48, 0, 0], [0, 3.6, 0], [0, 0, 3.53]]}, {"site": "In2", "mean": 2.88, "tensor": [[3.65, 0, 0], [0, 3.26, 0], [0, 0, 1.73]]}, {"site": "O1", "mean": -2.4, "tensor": [[-2.93, 0, 0], [0, -2.02, 0], [0, 0, -2.24]]}, {"site": "O2", "mean": -2.35, "tensor": [[-3.03, 0, 0], [0, -2.38, 0], [0, 0, -1.64]]}, {"site": "O3", "mean": -2.44, "tensor": [[-2.27, 0, 0], [0, -2.13, 0], [0, 0, -2.93]]}, {"site": "O4", "mean": -2.25, "tensor": [[-1.93, 0, 0], [0, -2.89, -0.21], [0, -0.28, -1.92]]}]}, "structure": {"cell": {"a": 4.12, "b": 8.627, "c": 4.253}, "sites": [["Ba", "2g", 0, 0.2176, 0], ["In", "1c", 0.5, 0, 0.4905], ["In", "1d", 0.5, 0.5, 0.5727], ["O", "1a", 0, 0, 0.5058], ["O", "1b", 0, 0.5, 0.7631], ["O", "1c", 0.5, 0, 0.9905], ["O", "2h", 0.5, 0.2723, 0.4477]], "relaxed_in": "r²SCAN", "starting_structure": "a calculated one from the Alexandria database"}, "ground_state": {"method": "r²SCAN", "program": "dft", "energy_above_hull_meV_per_atom": 60, "magnetic_order": "none"}, "notes_on_the_results": {"notes": ["Where the gap without exact exchange is narrow or closed, as it is here, HSE06's electronic permittivity can be far off.", "The remaining notes are on the crystal's structure and ground state.", "Another structure of this formula, one from the Materials Project in space group Ima2, lies 59 meV per atom below the crystal."]}, "run_times": {"this_property": ["HSE06 single point (9 atoms, 24 k-points): 8 s on 16 vCPUs (Intel Xeon).", "HSE06 DFPT permittivity and Born charges with their ground state (9 atoms, 24 k-points, further k-points of its own for the field's response): 88 s on 16 vCPUs (Intel Xeon).", "Together these used 26 vCPU-minutes."]}}